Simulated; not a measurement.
{"material": "Pm-3m ZrIr₃(110) on I4/m Nb₅Se₄(100)", "family": "joints between two conductors", "design": {"substrate": "Nb5Se4", "film": "ZrIr3", "fit": 1}, "method": "One abrupt interface between two stoichiometric slabs in vacuum, at 0 K, with the film strained to the substrate. Each crystal was relaxed beforehand in r²SCAN+rVV10 in VASP. The learned potential PET-MAD ranked its faces and endings, and with D3 chose the arrangement, and but for a ferromagnet set the film's thinning and inner displacements and each slab's far face, which DFT holds as they are. r²SCAN+rVV10 in our DFT code (PAW, 480 eV, dipole correction) relaxed up to 6 Å on each side of the interface, and the same atoms of each slab alone, for up to three pairs of endings. The values are those of the pair with the highest work of separation less what its two cuts cost in the potential.", "check_against_measurements": {"summary": "The works were compared with published values for 30 pairs. The 6 pairs of solid elements, whose values rest on estimated surface energies, were 0.27 J/m² off (root mean square), but the 24 of a metal on a carbide, nitride or boride, mostly measured as liquid drops and then raised by 28% (the median by which the solid metals' calculated surface energies exceed their liquids' measured surface tensions), were 1.3 J/m² too high on average, and their differences hardly beat predicting none (1.15 against 1.26 J/m²). The work functions of 41 faces, nearly all of elements, were 0.31 eV off, and 0.11 eV too low on average. Works between other compounds, and the distance, are unchecked. About a fifth of the library was added after this comparison: most of its magnets, ordered alloys and semimetals, every crystal of over 24 atoms, and those with Pr, Nd or a noble gas.", "properties": {"work of separation": {"bar": "missed, with an error in a change of 1.18 J/m², against a bar of 0.45 and 1.44 for predicting no change", "least_change_taken_as_resolved": "1.45 J/m²"}, "contact potential": {"bar": "missed, with an error in a change of 0.41 eV, against a bar of 0.30 and 0.82 for predicting no change", "least_change_taken_as_resolved": "0.45 eV"}}}, "warnings": ["Nothing tests whether the two crystals would react, or whether this interface could be grown. Other faces, endings or oxygen contents can give very different values."], "caution": "Some of these results are doubtful; see the notes after them.", "substrate": {"formula": "Nb5Se4", "space_group": "I4/m", "lattice_lengths_A": [9.904, 9.904, 3.444], "face": "(100)", "cells_in_the_ending": 1, "outer_planes_before_relaxing": "Se, Nb at 0.9 Å, Nb at 1.5 Å, Se at 2.2 Å", "bare_work_function_eV": 4.08}, "film": {"formula": "ZrIr3", "space_group": "Pm-3m", "lattice_lengths_A": [3.943, 3.943, 3.943], "face": "(110)", "cells_in_the_ending": 1, "outer_planes_before_relaxing": "Ir₂, ZrIr at 1.4 Å, Ir₂ at 2.8 Å", "bare_work_function_eV": 4.74}, "fit": "3 cells of ZrIr₃(110) on 2 of Nb₅Se₄(100), with [1-11] along [001], in 68.2 Å² and 114 atoms; the film is strained by +2.5% and +0.9% in the plane and −0.7% along its normal", "values": {"work_of_separation_J_per_m2": 2.58, "shortest_distance_across_A": 2.42, "contact_potential_eV": 0.67}, "standard_errors": {}, "definitions": {"work_of_separation_J_per_m2": "The energy to part the interface into two relaxed slabs, with the film still strained.", "shortest_distance_across_A": "The shortest distance between an atom of the substrate and one of the film.", "contact_potential_eV": "The film's work function less the substrate's, on the bare faces that join."}, "search": ["the learned potential PET-MAD, with D3's dispersion, relaxed 32 placings of 2 pairs of endings, and has a work of separation of 2.86 J/m² for this one", "Nb₅Se₄ ends, before relaxing and in one cell of its face, in Se, Nb at 0.9 Å, Nb at 1.5 Å, Se at 2.2 Å", "ZrIr₃ ends, before relaxing and in one cell of its face, in Ir₂, ZrIr at 1.4 Å, Ir₂ at 2.8 Å"], "other_endings": ["in the same DFT with ZrIr₃ ending in ZrIr, Ir₂ at 1.4 Å, ZrIr at 2.8 Å, which ranks 1.35 J/m² behind: contact potential −0.13 eV and work of separation 1.23 J/m²"], "bonding": "shortest distance across 2.42 Å (Ir–Se, the film's atom first); contacts within 1.17 times their covalent radii and 0.7 Å of both atoms' shortest: Ir–Se 5.9 per nm² at 2.42–2.57 Å, Ir–Nb 17.6 per nm² at 2.43–3.11 Å, Zr–Se 1.5 per nm² at 2.97 Å, Zr–Nb 1.5 per nm² at 3.02 Å", "structure": {"cell_A": [[6.889, 0.0, 0.0], [0.0, 9.904, 0.0], [0.0, 0.0, 43.2]], "symbols": "Se Nb Nb Se Nb Se Nb Nb Se Se Nb Nb Se Nb Se Nb Nb Se Se Nb Nb Se Nb Se Nb Nb Se Se Nb Nb Se Nb Se Nb Nb Se Se Nb Nb Se Nb Se Nb Nb Se Se Nb Nb Se Nb Se Nb Nb Se Zr Ir Ir Ir Zr Ir Ir Ir Zr Ir Ir Ir Zr Ir Ir Ir Zr Ir Ir Ir Zr Ir Ir Ir Zr Ir Ir Ir Zr Ir Ir Ir Zr Ir Ir Ir Zr Ir Ir Ir Zr Ir Ir Ir Zr Ir Ir Ir Zr Ir Ir Ir Zr Ir Ir Ir Zr Ir Ir Ir", "substrate_atoms": 54, "positions_from_the_learned_potential_A": [[3.45, 0.7, 6.96], [1.72, 9.03, 8.35], [1.73, 1.6, 8.84], [0.0, 7.3, 9.59], [0.01, 9.89, 10.38], [3.45, 2.72, 10.64], [1.73, 7.97, 11.55], [1.73, 1.34, 12.15], [1.72, 5.5, 12.36], [0.0, 9.38, 13.09], [0.0, 3.68, 13.19], [0.0, 6.89, 13.9], [1.72, 2.16, 14.58], [1.72, 4.95, 15.15], [1.72, 7.74, 15.73], [0.0, 3.02, 16.41], [6.88, 6.2, 17.08], [3.46, 0.53, 17.21], [1.72, 4.41, 17.92], [1.76, 8.66, 18.18], [1.7, 1.87, 18.72], [0.07, 7.14, 19.55], [6.89, 0.03, 19.91], [3.38, 2.83, 20.54], [1.76, 6.39, 22.44], [1.78, 1.97, 22.6], [0.1, 9.13, 22.26], [0.01, 0.7, 6.96], [5.17, 9.03, 8.35], [5.17, 1.6, 8.84], [3.45, 7.3, 9.59], [3.45, 9.89, 10.38], [0.0, 2.72, 10.64], [5.17, 7.97, 11.55], [5.17, 1.34, 12.15], [5.17, 5.5, 12.36], [3.45, 9.38, 13.09], [3.45, 3.68, 13.19], [3.44, 6.89, 13.9], [5.17, 2.16, 14.58], [5.17, 4.95, 15.15], [5.17, 7.74, 15.73], [3.44, 3.02, 16.41], [3.46, 6.22, 17.12], [6.87, 0.49, 17.18], [5.17, 4.41, 17.94], [5.14, 8.6, 18.21], [5.17, 1.87, 18.75], [3.44, 7.12, 19.68], [3.44, 0.04, 19.98], [0.02, 2.78, 20.65], [5.37, 7.3, 21.74], [5.09, 1.53, 22.13], [3.62, 9.34, 22.41], [1.8, 6.69, 36.24], [6.4, 8.34, 36.16], [4.1, 7.52, 35.01], [1.81, 9.16, 35.01], [6.4, 8.34, 33.53], [1.81, 6.68, 33.59], [1.81, 9.16, 32.19], [4.09, 7.51, 32.19], [1.81, 6.69, 30.8], [6.4, 8.34, 30.8], [4.1, 7.51, 29.42], [1.81, 9.16, 29.42], [6.39, 8.36, 28.03], [1.8, 6.68, 28.07], [1.82, 9.16, 26.66], [4.1, 7.52, 26.66], [1.75, 6.67, 25.44], [6.38, 8.29, 25.28], [3.98, 7.25, 23.84], [1.79, 9.08, 23.99], [4.1, 0.08, 36.24], [1.8, 1.73, 36.16], [6.39, 0.91, 35.01], [4.1, 2.55, 35.01], [1.8, 1.74, 33.53], [4.1, 0.08, 33.59], [4.11, 2.55, 32.19], [6.39, 0.91, 32.19], [4.1, 0.08, 30.8], [1.8, 1.73, 30.8], [6.4, 0.91, 29.42], [4.1, 2.56, 29.42], [1.81, 1.74, 28.07], [4.1, 0.08, 28.02], [4.13, 2.54, 26.66], [6.39, 0.96, 26.67], [4.13, 0.09, 25.26], [1.83, 1.73, 25.26], [6.56, 0.83, 24.05], [3.96, 2.7, 23.97], [6.4, 3.39, 36.24], [4.1, 5.03, 36.16], [1.8, 4.21, 35.01], [6.4, 5.85, 35.01], [4.1, 5.04, 33.53], [6.4, 3.38, 33.59], [6.4, 5.86, 32.19], [1.8, 4.21, 32.19], [6.4, 3.38, 30.8], [4.1, 5.04, 30.8], [1.8, 4.21, 29.42], [6.4, 5.86, 29.42], [4.09, 5.02, 28.01], [6.41, 3.39, 27.99], [6.37, 5.84, 26.66], [1.8, 4.18, 26.64], [6.44, 3.47, 25.16], [4.13, 5.04, 25.19], [1.88, 4.32, 23.74], [6.42, 6.05, 23.74]], "relaxed_positions_A": [[3.45, 0.7, 6.96], [1.72, 9.03, 8.35], [1.73, 1.6, 8.84], [0.0, 7.3, 9.59], [0.01, 9.89, 10.38], [3.45, 2.72, 10.64], [1.73, 7.97, 11.55], [1.73, 1.34, 12.15], [1.72, 5.5, 12.36], [0.0, 9.38, 13.09], [0.0, 3.68, 13.19], [0.0, 6.89, 13.9], [1.72, 2.16, 14.58], [1.72, 4.95, 15.15], [1.72, 7.74, 15.73], [0.0, 3.02, 16.41], [6.89, 6.21, 17.08], [3.45, 0.54, 17.22], [1.72, 4.4, 17.94], [1.76, 8.6, 18.16], [1.71, 1.87, 18.69], [0.06, 7.12, 19.57], [6.89, 0.03, 19.9], [3.38, 2.78, 20.57], [1.79, 6.38, 22.49], [1.76, 2.03, 22.64], [0.11, 9.22, 22.25], [0.01, 0.7, 6.96], [5.17, 9.03, 8.35], [5.17, 1.6, 8.84], [3.45, 7.3, 9.59], [3.45, 9.89, 10.38], [0.0, 2.72, 10.64], [5.17, 7.97, 11.55], [5.17, 1.34, 12.15], [5.17, 5.5, 12.36], [3.45, 9.38, 13.09], [3.45, 3.68, 13.19], [3.44, 6.89, 13.9], [5.17, 2.16, 14.58], [5.17, 4.95, 15.15], [5.17, 7.74, 15.73], [3.44, 3.02, 16.41], [3.45, 6.23, 17.12], [6.87, 0.5, 17.18], [5.16, 4.39, 17.95], [5.13, 8.57, 18.22], [5.16, 1.85, 18.76], [3.43, 7.12, 19.73], [3.45, 0.01, 19.99], [0.01, 2.76, 20.65], [5.44, 7.32, 21.81], [5.12, 1.59, 22.23], [3.6, 9.4, 22.44], [1.81, 6.71, 36.26], [6.41, 8.36, 36.19], [4.11, 7.54, 35.04], [1.82, 9.18, 35.04], [6.41, 8.36, 33.56], [1.82, 6.71, 33.62], [1.82, 9.18, 32.22], [4.1, 7.53, 32.22], [1.82, 6.71, 30.83], [6.41, 8.36, 30.83], [4.11, 7.53, 29.45], [1.82, 9.18, 29.45], [6.4, 8.36, 28.06], [1.81, 6.7, 28.11], [1.82, 9.19, 26.7], [4.11, 7.53, 26.67], [1.77, 6.7, 25.5], [6.39, 8.32, 25.32], [3.96, 7.27, 23.83], [1.77, 9.11, 24.0], [4.11, 0.11, 36.26], [1.81, 1.75, 36.19], [6.4, 0.93, 35.04], [4.11, 2.57, 35.04], [1.81, 1.76, 33.56], [4.11, 0.1, 33.62], [4.12, 2.57, 32.22], [6.4, 0.93, 32.22], [4.11, 0.1, 30.83], [1.82, 1.75, 30.83], [6.41, 0.93, 29.45], [4.11, 2.58, 29.45], [1.83, 1.76, 28.11], [4.11, 0.1, 28.05], [4.15, 2.54, 26.69], [6.4, 0.97, 26.72], [4.12, 0.08, 25.3], [1.85, 1.76, 25.28], [6.57, 0.86, 24.11], [3.96, 2.76, 24.04], [6.41, 3.41, 36.26], [4.11, 5.06, 36.19], [1.81, 4.23, 35.04], [6.41, 5.87, 35.04], [4.11, 5.06, 33.56], [6.41, 3.4, 33.62], [6.42, 5.88, 32.22], [1.81, 4.23, 32.22], [6.41, 3.4, 30.83], [4.11, 5.06, 30.83], [1.82, 4.23, 29.45], [6.41, 5.88, 29.45], [4.1, 5.05, 28.05], [6.42, 3.4, 28.04], [6.37, 5.86, 26.67], [1.82, 4.21, 26.68], [6.46, 3.47, 25.23], [4.16, 5.08, 25.19], [1.87, 4.33, 23.8], [6.47, 6.08, 23.78]], "largest_force_eV_per_A": 0.076}, "notes_on_the_results": {"known_limit": "The crystals have begun to react or mix, which the values include, where atoms have lost at least half of their shortest bonds to their own crystal and are bonded to the other: 1 Nb of Nb₅Se₄ (from Se to Ir). Where a line on other endings gives only their values, their warnings weren't printed. Such an ending may have a field, charge in its bands, next to no gap or rearranged atoms, as about half of those in a test of junctions did.", "warnings": ["The interface has rearranged, moving an atom of Nb in Nb₅Se₄ by 2.0 Å. The work includes that, and another search could end elsewhere."]}, "run_times": ["structure search with the learned potential PET-MAD and D3 (114 atoms): 195 s on 16 vCPUs (AMD EPYC).", "r²SCAN+rVV10 relaxation of a slab in our DFT code, 5 runs (54 to 114 atoms): 38 to 281 s each on 16 vCPUs (AMD EPYC).", "r²SCAN+rVV10 single point of a slab in our DFT code, 2 runs (114 atoms): 176 to 280 s each on 60 vCPUs (AMD EPYC).", "r²SCAN+rVV10 single point of a slab in our DFT code, 3 runs (54 to 60 atoms): 70 to 105 s each on 16 vCPUs (AMD EPYC, Intel Xeon)."]}